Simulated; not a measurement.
{"formula": "Pd5Au7", "space_group": "C2/m", "property": "optical response and colour of a metal", "method": {"name": "r²SCAN", "program": "dft", "known_error": "In our tests on 21 metals, its reflectance near 633 nm missed the measured one by 4 percentage points in the median, but by 19 to 28 in copper, TiN and AuAl₂, and in an earlier test by 38 in VN."}, "notes": ["The spectrum is that of independent particles, without local fields or spin–orbit coupling. The free electrons' damping isn't calculated, but taken as 0.1 eV. The transitions between bands are smeared by 0.1 eV, and their lifetimes, which would smooth peaks and dips, are left out.", "A reflectance is a flat surface's at normal incidence, and the colour is that of its mirror reflection in daylight. They and ε are means over polarisations. The film is free-standing and has that mean ε, and the sunlight is AM1.5G. The sphere is far smaller than the wavelength, and a value for a range is a mean over photon energy.", "r²SCAN puts the filled d bands of Au too high, so any transitions from them begin too low, in a true metal by some tenths of an eV.", "The lowest plasmon is taken as the first energy at which ε₁ rises through zero with an ε₂ under 2, or under 5 if that zero is sharp. The strongest peak of energy loss can lie far higher. Over 8 eV ε₁ often grazes zero, so the plasmon can be many eV wide, and another zero could have counted. Its energy hasn't been tested against measurement."], "values": {"unscreened_plasma_energy_of_free_electrons_eV": 5.65, "least_unscreened_plasma_energy_over_polarisations_eV": 4.99, "polarisation_of_plasmon_and_onset": "in the direction in which the crystal conducts best", "lowest_plasmon_eV": 22.57, "interband_onset_eV": null, "reflectance_percent": {"450 nm": 54, "550 nm": 59, "633 nm": 62, "650 nm": 63}, "permittivity_at_633_nm": {"ε1": -7.8, "ε2": 17}, "interband_ε2": {"0.5 eV": 43, "0.75 eV": 36, "1 eV": 32, "1.25 eV": 27, "1.5 eV": 23, "2 eV": 17, "3 eV": 10, "5 eV": 5.0}, "plasmonic_quality_−ε1/ε2_at_633_nm": 0.45, "colour_CIELAB": {"L*": 81, "a*": 0, "b*": 5, "C*": 5}, "sunlight_absorbed_by_an_opaque_piece_percent": 35, "daylight_through_a_10_nm_film_percent": 27, "width_of_hyperbolic_range_eV": 0.0, "absorption_of_a_small_sphere_in_water_um2_per_um3": {"400 to 700 nm": 20, "700 to 1350 nm": 4.8}, "mean_interband_ε2_from_800_to_2500_nm": 32}, "structure": {"cell": {"a": 14.673, "b": 2.861, "c": 10.606, "beta": 117.74}, "sites": [["Pd", "2a", 0, 0, 0], ["Pd", "4i", 0.1674, 0, 0.5009], ["Pd", "4i", 0.3064, 0, 0.2524], ["Au", "2d", 0, 0.5, 0.5], ["Au", "4i", 0.0286, 0, 0.7509], ["Au", "4i", 0.3328, 0, 0.9966], ["Au", "4i", 0.3584, 0, 0.7461]], "relaxed_in": "r²SCAN", "starting_structure": "a calculated one from the Alexandria database"}, "ground_state": {"method": "r²SCAN", "program": "dft", "energy_above_hull_meV_per_atom": 31, "magnetic_order": "none"}, "notes_on_the_results": {"notes": ["The free electrons' plasma energy is 5.65 eV (6.0 along b, 5.9 along a and 5.0 perpendicular to the ab plane). The plasmon is given for light polarised in the direction in which the crystal conducts best. That polarisation's ε₁ first rises through zero at 5.84 eV, but with an ε₂ of 4.4 that is too damped to count as a plasmon. With such a loss a zero counts only if its width is under a fifth of its energy, and this one's width is more than that energy. The lowest zero that is sharp, or has little loss, is the plasmon at 22.57 eV.", "For light polarised in the direction in which the crystal conducts best, the ε₂ of the transitions between bands is already over 1 at 0.3 eV, the lowest energy that is looked at, so no onset is given. A clear window, in which it stays under 1 just above the plasmon, is looked for only where the plasmon lies under 5 eV.", "At 633 nm, depending on the polarisation, the reflectance runs from 61 to 63%, a contrast of 2 points.", "The absorption of a small sphere of it in water has no strong, clear peak between 0.5 and 5 eV, but rises to 84 μm² per μm³ by 5 eV. The sphere's plasmon needs ε₁ near −3.5 and a small ε₂.", "From 5.65 eV to 5.83 eV, ε₁ is negative for one polarisation and positive for another. But to count as hyperbolic it has to be larger in size than ε₂ in both, and no such range is 0.05 eV wide. Within that stretch it comes nearest at 5.74 eV, where ε is −0.12 + 4.4i along b and 0.11 + 4.2i at 9° from a."]}, "run_times": {"this_property": ["r²SCAN single point with independent-particle optics (12 atoms, 300 k-points, 200 bands, k·p interpolation between the k-points): 82 s on 16 vCPUs (AMD EPYC)."]}}